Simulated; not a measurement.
{"material": "amorphous SiO₂/largely crystalline HfO₂ with an oxide layer of 75% Li and 25% Sc", "family": "dipole layers between amorphous silica and largely crystalline hafnia", "design": {"dopant": "Li", "codopant": "Sc", "share": 25}, "added_cations_1e14_per_cm2": {"Li": 5.44, "Sc": 1.81}, "method": "Learned potentials made this structure. NEP89 quenched the two films, and PET-MAD relaxed them, and then, with every mass set to 25 u, melted the middle of the stack at 5000 K, held it at 3200 K for 4.5 ps, cooled it to 1400 K in 9 ps and then to 100 K, and relaxed it. r²SCAN at 500 eV (PAW, Γ point, dipole correction) then relaxed it for up to 12 steps, towards 0.12 eV/Å. Atoms tagged 0 stayed where the potentials put them, and those tagged 2 moved as one body. The undoped stacks' and crystalline oxides' values were calculated beforehand in the DFT code, with the same PAW files. A threshold shift is the vacuum step of a blank, which is the same stack with a layer of HfO₂, less this stack's.", "check_against_measurements": "This method missed its check: for six elements, differences between mean shifts were 0.32 V off, where 0.25 was allowed and predicting no change gives 0.44. That supports a large change's direction, and not its size. The other quantities are unchecked. No measured shift was compared for Li. Measured with Sc alone, in other stacks: −0.05 V for a whole film of its oxide, with fixed charge taken out (Adachi et al., ECS Transactions 11(4), 157, 2007).", "limits": "There is no silicon channel, gate metal or fixed charge, and the layer was put at the interface by hand. The potentials have no explicit long-range electrostatics. PET-MAD's energies favour large dipoles more than r²SCAN's do, so it probably exaggerates differences between layers. The slab's free faces can set its gap. The melt's height is fixed by an assumed volume for each oxide, which the added thickness mostly repeats.", "note": "This is one small glass. Its step scatters from glass to glass by 0.6 to 1.2 V, depending on the layer, so only the mean of many is a prediction. A state's shares are as the DFT code divides it among the atoms, and another division would give other shares.", "zero_of_the_shifts": "The blank only adds HfO₂ to HfO₂, which should shift nothing, yet its vacuum step lies 0.26 ± 0.05 V from that of the stack with no layer, for an unknown cause. So the zero of these shifts is unsure by about that much, and those from the blank were mostly more negative than the measured ones.", "threshold_shift_of_all_cells_V": {"mean": -0.676, "standard_error": 0.066, "cells": 127, "mean_from_the_stack_with_no_layer": -0.414}, "r2SCAN": {"vacuum_step_hafnia_less_silica_eV": -1.042, "slab_gap_eV": 3.549, "highest_filled_state_shares": {"O": 0.93, "Si": 0.05, "Hf": 0.0, "Li": 0.02, "Sc": 0.0}, "lowest_empty_state_shares": {"O": 0.41, "Si": 0.0, "Hf": 0.58, "Li": 0.0, "Sc": 0.01}, "threshold_shift_V": -0.376, "largest_force_left_eV_per_angstrom": 0.094, "dopants": {"Li": {"effective_coordination_number": 2.92, "oxygen_bond_angstrom": 1.941, "share_of_its_oxygens_on_Si": 0.86, "share_of_its_oxygens_on_Hf": 0.29}, "Sc": {"effective_coordination_number": 4.92, "oxygen_bond_angstrom": 2.096, "share_of_its_oxygens_on_Si": 0.55, "share_of_its_oxygens_on_Hf": 0.55}}, "Si_O_Si_bridges": 41, "oxygens_on_one_Si": 14, "O_O_bonds": 0}, "structure_from_the_learned_potentials": {"cell_angstrom": [10.5, 10.5, 28.0], "elements": "O O O O O O Si O O O O O Si Si O O Si O O Si O O Si Si O O O Si O Si Si O O O O O Si O O O Si O O Si Si Si O Si Si Si Si Si O O Si Si O O O O O Si O O Si O O O O O O O Hf O Hf Hf O Hf Hf Hf O Hf O O O O O O O Hf Hf O Hf Hf O O O O Hf O O O Hf O O O O Hf O O O O O Hf O O O Hf Hf Hf O Hf O O O Hf Hf O O O O O O O O O O Hf Hf O O O Hf O Li Li O Li O Sc Li Li O Li O O Sc O", "tags": "11011101000011110100001111110101011001101010001011111001111110011000000121112121222212212121211121221121211211122111211112222122112212222121112211111111111111", "positions_angstrom": [[9.105, 2.039, 16.472], [0.139, 10.059, 11.357], [5.738, 10.232, 6.419], [4.442, 4.016, 15.59], [1.944, 4.833, 15.528], [4.538, 1.177, 10.776], [6.43, 6.566, 7.647], [2.207, 5.69, 11.064], [1.25, 0.537, 7.532], [0.655, 1.933, 5.412], [3.642, 8.702, 6.857], [6.142, 5.999, 9.169], [4.876, 2.473, 11.698], [5.202, 6.94, 10.175], [10.056, 1.28, 9.212], [6.001, 9.94, 14.441], [0.728, 7.141, 8.048], [2.248, 1.884, 9.549], [9.621, 7.134, 5.501], [8.644, 1.46, 8.386], [10.139, 5.967, 7.806], [3.02, 0.403, 5.739], [3.05, 4.065, 14.678], [8.348, 3.037, 13.485], [7.644, 9.99, 12.365], [8.658, 2.639, 11.932], [7.213, 7.498, 13.153], [3.463, 5.03, 11.782], [0.461, 9.756, 5.306], [7.423, 10.477, 13.929], [0.999, 1.764, 8.569], [4.762, 5.966, 11.417], [2.16, 6.698, 7.396], [0.779, 7.401, 9.653], [6.211, 3.164, 11.144], [4.944, 6.432, 6.933], [1.363, 0.512, 5.916], [7.88, 2.513, 9.342], [8.494, 9.868, 15.038], [7.773, 0.113, 8.16], [3.403, 0.714, 9.738], [8.379, 9.39, 5.99], [2.503, 2.576, 14.236], [7.14, 9.61, 7.047], [4.124, 10.233, 6.796], [3.674, 7.267, 7.568], [7.661, 1.614, 14.065], [10.28, 2.947, 6.396], [1.129, 6.897, 11.252], [7.318, 8.417, 11.767], [1.666, 9.757, 11.602], [7.738, 3.414, 10.709], [3.669, 3.509, 11.328], [0.056, 8.493, 7.453], [9.87, 8.713, 6.0], [1.885, 1.075, 14.065], [2.628, 9.923, 10.286], [1.861, 8.171, 11.987], [3.421, 4.998, 13.398], [8.426, 8.023, 10.722], [8.181, 4.907, 10.761], [9.252, 5.818, 6.449], [8.962, 2.128, 6.934], [5.88, 8.209, 10.931], [10.293, 2.362, 15.408], [9.746, 4.379, 5.805], [3.961, 7.389, 9.163], [6.796, 8.162, 7.71], [7.65, 5.815, 6.855], [4.055, 0.388, 8.29], [0.745, 3.134, 7.712], [2.254, 0.36, 12.678], [5.148, 6.582, 21.164], [5.356, 6.655, 15.132], [5.106, 0.23, 17.548], [8.627, 5.57, 17.5], [5.147, 2.698, 22.637], [6.88, 8.198, 18.617], [3.397, 3.994, 22.267], [1.887, 0.297, 17.218], [1.648, 2.699, 22.639], [6.898, 9.245, 22.264], [10.398, 0.215, 20.878], [6.897, 2.744, 20.682], [10.32, 7.006, 17.064], [5.15, 7.95, 22.635], [5.147, 10.391, 22.689], [10.402, 10.024, 17.032], [3.395, 2.744, 20.682], [1.441, 5.673, 17.246], [3.397, 9.245, 22.264], [8.619, 9.337, 18.692], [6.895, 3.994, 22.267], [10.339, 2.875, 18.392], [3.551, 1.578, 17.157], [8.603, 6.819, 19.076], [3.397, 0.216, 20.875], [8.609, 1.52, 18.878], [8.645, 6.581, 21.165], [10.401, 7.995, 20.678], [1.717, 9.335, 18.695], [6.989, 4.414, 16.879], [10.398, 9.242, 22.266], [1.552, 1.576, 18.985], [3.398, 5.467, 20.878], [7.135, 6.985, 16.921], [5.213, 1.594, 19.095], [1.647, 6.58, 21.162], [0.961, 2.238, 16.561], [10.229, 4.457, 17.052], [6.713, 9.538, 17.008], [8.648, 7.95, 22.636], [8.647, 10.391, 22.694], [6.83, 2.987, 18.459], [8.578, 4.057, 18.862], [3.352, 6.529, 17.174], [10.398, 2.742, 20.685], [8.453, 0.206, 17.137], [10.439, 8.37, 18.572], [3.37, 2.925, 18.632], [6.522, 1.663, 16.847], [5.148, 1.331, 21.164], [3.398, 7.994, 20.68], [1.647, 5.14, 22.69], [5.147, 5.14, 22.691], [5.27, 5.706, 16.878], [1.647, 1.331, 21.166], [8.649, 2.7, 22.639], [3.579, 9.479, 17.075], [4.984, 4.074, 18.377], [8.644, 5.14, 22.693], [6.896, 5.467, 20.877], [1.759, 4.124, 18.526], [6.901, 7.995, 20.679], [1.647, 7.949, 22.634], [6.9, 0.219, 20.876], [1.648, 10.39, 22.692], [3.431, 8.077, 18.559], [10.396, 3.994, 22.268], [5.168, 9.337, 19.023], [5.271, 6.796, 18.847], [1.593, 6.873, 19.028], [8.649, 1.332, 21.168], [10.395, 5.467, 20.879], [8.629, 6.04, 12.38], [9.869, 8.929, 10.157], [9.647, 3.478, 14.384], [5.847, 5.956, 13.359], [7.17, 4.081, 13.833], [6.619, 8.12, 15.091], [9.152, 6.333, 10.235], [9.36, 0.78, 11.568], [0.217, 1.258, 14.236], [10.435, 9.837, 14.997], [5.037, 2.232, 13.288], [10.305, 6.384, 11.879], [5.969, 2.81, 14.908], [2.091, 0.006, 15.238]]}, "structure_after_r2SCAN": {"cell_angstrom": [10.5, 10.5, 28.0], "elements": "O O O O O O Si O O O O O Si Si O O Si O O Si O O Si Si O O O Si O Si Si O O O O O Si O O O Si O O Si Si Si O Si Si Si Si Si O O Si Si O O O O O Si O O Si O O O O O O O Hf O Hf Hf O Hf Hf Hf O Hf O O O O O O O Hf Hf O Hf Hf O O O O Hf O O O Hf O O O O Hf O O O O O Hf O O O Hf Hf Hf O Hf O O O Hf Hf O O O O O O O O O O Hf Hf O O O Hf O Li Li O Li O Sc Li Li O Li O O Sc O", "tags": "11011101000011110100001111110101011001101010001011111001111110011000000121112121222212212121211121221121211211122111211112222122112212222121112211111111111111", "positions_angstrom": [[8.948, 1.554, 16.271], [0.085, 9.786, 11.22], [5.738, 10.232, 6.419], [4.192, 3.647, 15.419], [1.671, 4.409, 15.242], [4.469, 0.96, 10.786], [6.43, 6.566, 7.647], [2.138, 5.502, 10.881], [1.25, 0.537, 7.532], [0.655, 1.933, 5.412], [3.642, 8.702, 6.857], [6.142, 5.999, 9.169], [4.808, 2.302, 11.62], [5.146, 6.856, 10.164], [10.048, 1.298, 9.22], [5.849, 9.638, 14.225], [0.728, 7.141, 8.048], [2.216, 1.794, 9.586], [9.621, 7.134, 5.501], [8.644, 1.46, 8.386], [10.139, 5.967, 7.806], [3.02, 0.403, 5.739], [2.852, 3.706, 14.443], [8.207, 2.77, 13.363], [7.599, 9.761, 12.214], [8.6, 2.433, 11.819], [7.203, 7.233, 13.01], [3.383, 4.844, 11.626], [0.461, 9.756, 5.306], [7.273, 10.205, 13.755], [0.999, 1.764, 8.569], [4.676, 5.824, 11.353], [2.16, 6.698, 7.396], [0.732, 7.334, 9.647], [6.165, 2.966, 11.096], [4.944, 6.432, 6.933], [1.363, 0.512, 5.916], [7.834, 2.536, 9.25], [8.338, 9.561, 14.832], [7.773, 0.113, 8.16], [3.339, 0.586, 9.714], [8.379, 9.39, 5.99], [2.339, 2.214, 14.027], [7.14, 9.61, 7.047], [4.124, 10.233, 6.796], [3.674, 7.267, 7.568], [7.497, 1.344, 13.895], [10.28, 2.947, 6.396], [1.107, 6.73, 11.189], [7.29, 8.201, 11.65], [1.625, 9.515, 11.421], [7.676, 3.297, 10.68], [3.668, 3.359, 11.124], [0.056, 8.493, 7.453], [9.87, 8.713, 6.0], [1.712, 0.733, 13.849], [2.544, 9.745, 10.089], [1.907, 7.971, 11.889], [3.239, 4.705, 13.224], [8.351, 7.796, 10.566], [8.097, 4.789, 10.832], [9.252, 5.818, 6.449], [8.962, 2.128, 6.934], [5.803, 8.108, 10.934], [10.125, 1.944, 15.204], [9.746, 4.379, 5.805], [3.961, 7.389, 9.163], [6.796, 8.162, 7.71], [7.65, 5.815, 6.855], [4.055, 0.388, 8.29], [0.745, 3.134, 7.712], [2.207, 0.134, 12.46], [4.907, 6.013, 20.87], [5.167, 6.274, 14.876], [4.888, -0.282, 17.232], [8.386, 5.043, 17.202], [4.906, 2.129, 22.344], [6.668, 7.675, 18.337], [3.156, 3.425, 21.974], [1.672, -0.221, 16.951], [1.407, 2.13, 22.346], [6.658, 8.676, 21.971], [10.157, -0.354, 20.585], [6.656, 2.175, 20.389], [10.075, 6.485, 16.788], [4.909, 7.381, 22.341], [4.906, 9.821, 22.396], [10.202, 9.498, 16.774], [3.155, 2.174, 20.389], [1.198, 5.164, 16.987], [3.157, 8.675, 21.971], [8.405, 8.8, 18.433], [6.654, 3.425, 21.974], [10.112, 2.348, 18.141], [3.338, 1.066, 16.872], [8.361, 6.266, 18.791], [3.157, -0.353, 20.582], [8.396, 0.983, 18.63], [8.405, 6.011, 20.872], [10.16, 7.426, 20.385], [1.504, 8.808, 18.427], [6.717, 3.89, 16.563], [10.157, 8.673, 21.972], [1.326, 1.036, 18.705], [3.158, 4.898, 20.584], [6.938, 6.495, 16.64], [4.981, 1.045, 18.806], [1.406, 6.011, 20.869], [0.798, 1.756, 16.329], [10.014, 3.94, 16.832], [6.524, 9.036, 16.733], [8.407, 7.38, 22.342], [8.406, 9.822, 22.4], [6.568, 2.479, 18.206], [8.311, 3.534, 18.564], [3.118, 6.041, 16.902], [10.158, 2.173, 20.392], [8.276, -0.296, 16.907], [10.221, 7.838, 18.292], [3.148, 2.407, 18.346], [6.317, 1.185, 16.588], [4.908, 0.762, 20.871], [3.158, 7.424, 20.387], [1.406, 4.571, 22.397], [4.906, 4.571, 22.398], [5.031, 5.273, 16.6], [1.407, 0.761, 20.873], [8.408, 2.13, 22.346], [3.35, 8.969, 16.769], [4.764, 3.557, 18.133], [8.403, 4.571, 22.4], [6.655, 4.897, 20.584], [1.557, 3.608, 18.252], [6.66, 7.426, 20.386], [1.406, 7.38, 22.34], [6.659, -0.351, 20.583], [1.408, 9.821, 22.399], [3.202, 7.575, 18.271], [10.156, 3.425, 21.975], [4.936, 8.813, 18.706], [5.051, 6.274, 18.559], [1.351, 6.349, 18.75], [8.409, 0.763, 20.874], [10.154, 4.898, 20.586], [8.627, 5.848, 12.37], [9.759, 8.748, 10.008], [9.504, 3.14, 14.281], [5.845, 5.578, 13.138], [7.06, 3.834, 13.72], [6.416, 7.763, 14.864], [9.132, 6.137, 10.203], [9.433, 0.629, 11.508], [0.035, 0.916, 13.957], [10.272, 9.426, 14.696], [4.896, 2.081, 13.206], [10.3, 6.239, 11.865], [5.866, 2.539, 14.845], [1.831, -0.425, 14.955]]}, "run_times": ["melt and quench of 2 cells with the learned potential PET-MAD, 64 runs (158 atoms): 2,094 to 6,253 s each on 4 vCPUs (AMD EPYC, Intel Xeon).", "r²SCAN relaxation, 127 runs (158 atoms): 86 to 1,004 s each on 16 vCPUs (AMD EPYC, Intel Xeon).", "HSE06 single point, 4 runs (158 atoms): 359 to 595 s each on 16 vCPUs (AMD EPYC, Intel Xeon)."]}